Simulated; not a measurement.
{"formula": "Cs2SO4", "space_group": "Pnma", "property": "large polarons", "method": {"name": "r²SCAN, by Fröhlich's model and Feynman's solution of it, from the band masses, the Born charges and the vibrations at Γ", "program": "dft", "known_error": "In our tests on six simple semiconductors and halides, the electrons' coupling lay within 20% of the value that follows from measurements in five (listed by Devreese, arXiv:cond-mat/0004497) and was half of it in CuCl (whose measured phonon we took from memory), and holes, edges of d or f bands and compounds of Pb, Bi or Po weren't tested."}, "notes": ["Masses are in electron masses, at the polar phonons' energy from each band edge, and α is the Fröhlich coupling. The model leaves out short-range forces, which can trap a carrier whatever its α.", "Here k is in the reciprocal vectors of the cell that is given.", "The remaining notes are on the crystal's structure and ground state.", "The gap in r²SCAN is typically 20 to 30% too narrow, by our tests."], "caution": "The crystal's structure or ground state is in some doubt; see the notes after the results.", "values": {"electron_frohlich_coupling": 3.95, "electron_polaron_binding_meV": 117, "electron_polaron_mass_m_e": 1.1, "hole_frohlich_coupling": null, "hole_polaron_binding_meV": null, "hole_polaron_mass_m_e": null, "mean_longitudinal_polar_phonon_meV": 28}, "structure": {"cell": {"a": 8.279, "b": 6.259, "c": 10.962}, "sites": [["Cs", "4c", 0.0121, 0.25, 0.1982], ["Cs", "4c", 0.3264, 0.25, 0.9086], ["S", "4c", 0.2587, 0.25, 0.5828], ["O", "4c", 0.2026, 0.25, 0.4536], ["O", "4c", 0.4376, 0.25, 0.5881], ["O", "8d", 0.1949, 0.056, 0.6448]], "relaxed_in": "r²SCAN", "starting_structure": "a measured one from the Crystallography Open Database"}, "ground_state": {"method": "r²SCAN", "program": "dft", "energy_above_hull_meV_per_atom": 0, "magnetic_order": "none"}, "notes_on_the_results": {"notes": ["ε∞ is 2.47 and ε₀ is 6.67, and 1/ε∞ − 1/ε₀, as a mean over directions, is 0.255. The longitudinal polar modes that screen most lie between 20 and 141 meV. One mean stands for them only roughly.", "Electrons, at Γ: the conductivity mass is 0.43, and α uses ⟨√m⟩² = 0.43. Summed over the polar modes, α is 3.95, and with a mean phonon of 28 meV the length √(ħ/2mω) is 17.8 Å. The polaron is bound by 117 meV, and its mass is 1.1.", "Holes, at a point near k = (0, 0.25, 0): their bands are flat in some direction, so they have no mass, and the model doesn't apply.", "The remaining notes are on the crystal's structure and ground state.", "Learned potentials relaxed some other structures of this formula and put them higher, and DFT didn't calculate them, so one may still be lower."]}, "run_times": {"this_property": ["r²SCAN DFPT Γ-point phonons, permittivity and Born charges with their ground state (28 atoms, 24 k-points, further k-points of its own for the field's response): 76 s on 16 vCPUs (AMD EPYC).", "r²SCAN single point with band energies, 2 runs (28 atoms, 24 k-points): 17 s (bands at 56 k-points) and 29 s (bands at 98 k-points) on 16 vCPUs (AMD EPYC).", "Together these used 33 vCPU-minutes."]}}